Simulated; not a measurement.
{"formula": "Cs3EuSb2O6", "space_group": "P-3m1", "property": "magnetic ground state among collinear orders", "method": {"name": "r²SCAN", "program": "dft", "known_error": "On compounds whose moments are Eu's in our tests, it told rightly whether a magnet has a net moment or is an antiferromagnet in 40 of 65, gave a net moment to 25 of the 51 antiferromagnets, and gave moments to all 6 that have no magnetic order. Its competing phases and elements may have used any of our builds. Put on one zero, their energies agreed within 0.13 meV per atom in nine of ten, but about one magnetic run in fifty ended in another state."}, "notes": ["The moments are spins alone, and a site's is that within a sphere whose radius is about 0.4 of its atom's shortest bond.", "The values with spin–orbit coupling rest on a further run, with no atom moved and the spins started along c. All the others leave it out.", "r²SCAN puts Eu's filled 4f levels too high, which narrows the gap of a compound of divalent Eu or closes it, and its volume can be 5% too small. It also binds trivalent Eu too weakly, by about 0.6 eV for each Eu atom beyond its usual error, in our test against measurement.", "Beside the open 4f shell of trivalent Ce, Eu or Yb, the gap in r²SCAN usually opens at the 4f levels, and was 4 to 8 times too narrow in our tests on five oxides."], "caution": "Some of these results are doubtful; see the notes after them.", "values": {"magnetic_order": "ferromagnetic", "kind_of_order_is_decided_in_this_method": false, "net_moment_μB_per_formula_unit": 6.0, "magnetisation_T": 0.26, "site_moments_μB": {"Eu": 6.03}, "with_spin_orbit": {"sizes_of_spin_moments_μB": {"Eu": 6.0}, "net_spin_moment_μB_per_formula_unit": 5.98}, "without_it_on_the_same_k_points": {"sizes_of_spin_moments_μB": {"Eu": 6.03}, "net_spin_moment_μB_per_formula_unit": 6.0}, "list_of_orders": [{"order": "spins opposed in 2/3 of the Eu–Eu pairs at 6.33 Å and none at 7.88 Å", "energy_meV_per_magnetic_atom": -0.2}, {"order": "spins opposed in 2/3 of the Eu–Eu pairs at 6.33 Å and all at 7.88 Å", "energy_meV_per_magnetic_atom": -0.2}, {"order": "spins opposed in none of the Eu–Eu pairs at 6.33 Å and all at 7.88 Å", "energy_meV_per_magnetic_atom": -0.1}, {"order": "parallel spins", "energy_meV_per_magnetic_atom": 0}]}, "structure": {"cell": {"a": 6.334, "c": 7.884}, "sites": [["Cs", "1a", 0, 0, 0], ["Cs", "2d", "1/3", "2/3", 0.3277], ["Eu", "1b", 0, 0, 0.5], ["Sb", "2d", "1/3", "2/3", 0.783], ["O", "6i", 0.1758, 0.8242, 0.671]], "relaxed_in": "r²SCAN", "starting_structure": "a guess, made by putting other elements into another crystal's structure, and relaxing or resizing it with learned potentials"}, "ground_state": {"method": "r²SCAN", "program": "dft", "energy_above_hull_meV_per_atom": 0}, "notes_on_the_results": {"notes": ["By their coarse meshes of k-points, the list's energies can be several meV off.", "The lowest orders that were compared lie within 1 meV per magnetic atom of each other, so in this method the crystal would order only below about 10 K, if at all, unless other pairs of spins couple more strongly.", "Its Eu has a moment of about 6 μB, which marks it as trivalent, or nearly so. The real trivalent ion has no moment in its ground state, since its orbital moment, which is left out here, cancels its spin. r²SCAN also puts its one empty majority-spin 4f level at or just above the Fermi level, which closes any real gap or makes it far too narrow.", "The magnetic order is undecided, since the lowest states are too close to rank with confidence. One of them has opposed spins and no net moment, and the values are for another.", "No state is clearly lower than this one, of those found from four collinear starts. The list's distances and energies, per Eu, are from rougher runs with fewer k-points, on the structure relaxed from parallel spins. With the full k-points, and relaxed only where that promised a gain, the best other state lies 0.2 meV per Eu lower. That is so slight that parallel spins are shown by convention."]}}